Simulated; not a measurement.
{"material": "amorphous Si₀.₆Ga₀.₄O₁.₈ on Si", "family": "amorphous insulators on silicon, germanium and other cubic channels", "design": {"channel": "Si", "host": "Si", "guest": "Ga", "share": 0.4, "nitrogen": 0}, "what": "band alignment of amorphous Si₀.₆Ga₀.₄O₁.₈ and Si(001), as the mean of 10 stacks", "method": "A stack is periodic, with two abrupt interfaces on Si(001), and has no native oxide, interlayer, hydrogen or fixed charge. The insulator has just enough extra anions to take the electrons of the faces' cut bonds. The insulator was melted and quenched between the faces by the learned potential PET-MAD, with every mass set to 25 u, under restraints that keep the channel whole, its back bonds free of anions, the anions apart and the film unpolarised. Then r²SCAN relaxed it for up to about eight steps at one k-point, with the channel's inner planes held, and lined up the two sides by the potentials at their atoms. The insulator's edges are medians over 6 cells of the glass alone, which PET-MAD quenched and r²SCAN relaxed. They are from PBE0 with 1/ε∞ of exact exchange, in one snapshot of PET-MAD's zero-point and 300 K vibrations. The channel's edges are HSE06's at r²SCAN's lattice, with the valence edge raised as spin–orbit coupling raises r²SCAN's. The code is our DFT code, but for the channel's lattice and spin–orbit shift and the glass's ε∞, which are VASP's. The optical permittivity is from r²SCAN in VASP.", "check_against_measurements": {"summary": "This method failed its check, against internal photoemission from one group on 12 channels and photoemission from seven groups on silicon. Between channels, a change in the insulator's conduction edge over the channel's valence edge was 0.68 eV off (root mean square), where 0.5 was allowed and predicting no change gives 0.70. A change of insulator was 0.69 eV off for electrons, against 0.64, and 0.87 for holes, against 0.92. Without silica, both were about twice as far off as predicting no change. Against internal photoemission, the conduction edges of insulators other than silica lay 0.5 eV too low on silicon, on average, and 0.5 eV too high on germanium. Barriers for holes were 0.7 eV too high on average, and Al₂O₃'s and HfO₂'s on silicon 0.9 to 2.3 eV too high. Nine of the alloy channels weren't compared, SiGe among them. The channel's gap, which the barrier for electrons subtracts, is unchecked, as are the density, the permittivity and the bonds.", "properties": {}}, "caveats": ["The potential feels no long-range field, and it sets where the ions near the interface end up, and so the interface's dipole. Melting eight pairs again in r²SCAN moved their mean barriers by up to 0.7 eV, and the standard errors leave that out.", "A stack has a gap if r²SCAN gives it over 0.3 eV at its one k-point. The others are averaged in, and the mean is unsound if they are the majority.", "By our own rule, a cell is partly crystallised if its cations' strongest Bragg peak is over half a perfect crystal's. Glassy ones have 0.15 to 0.4 of it, and some lie between.", "The hybrid's gaps of these glasses can miss those of real films by about 2 eV either way. Silica's is 9.9 eV against a measured 8.9 (Afanas'ev and Stesmans, 2000)."], "against_photoemission": "This very pair wasn't compared. In the check's Si₀.₆Hf₀.₄O₂ on Si, the insulator's conduction edge over the channel's valence edge is 0.28 eV above one group's measured value, and the barrier for holes is 1.22 eV above one group's measured value. In the check's SiO₂ on Si, the insulator's conduction edge over the channel's valence edge is 0.11 eV below the median of 3 series of measurements (whose values span 0.2 eV), and the barrier for holes is 1.13 eV above the median of 5 series of measurements (whose values span 0.5 eV). This design may miss by another amount.", "percent_of_stacks_with_a_gap": 50.0, "channel_gap_ev": 1.117, "values": {"electron_barrier_ev": 1.903, "hole_barrier_ev": 4.294, "insulator_gap_ev": 7.314, "density_g_cm3": 2.981, "optical_permittivity": 2.413}, "standard_errors_of_sampling": {"electron_barrier_ev": 0.273, "hole_barrier_ev": 0.247, "insulator_gap_ev": 0.146, "density_g_cm3": 0.026, "optical_permittivity": 0.016}, "standard_deviation_between_stacks_ev": 0.767, "with_the_glass_edges_from": {"r2scan": {"electron_barrier_ev": 0.682, "hole_barrier_ev": 2.025}, "hse06": {"electron_barrier_ev": 1.035, "hole_barrier_ev": 2.872}, "dielectric_dependent_pbe0_at_rest": {"electron_barrier_ev": 1.961, "hole_barrier_ev": 4.38}}, "partly_crystallised_but_counted_with_the_rest": {"stacks": "0 of 10", "cells_of_the_glass": "0 of 6"}, "definitions": "The barrier for holes is the channel's valence edge less the insulator's, and that for electrons is the insulator's conduction edge less the channel's. By our own rule, the glass's valence edge passes over one filled level for every 20 anions, which in oxides usually puts it 0.2 to 0.7 eV under the highest, and with nitrogen can put it further. Its conduction edge passes over up to as many empty levels that are spread over fewer than ten atoms.", "run_times": ["r²SCAN and HSE06 on the channel's crystal in our DFT code (8 atoms): 26 s on 16 vCPUs (Intel Xeon).", "melt, quench and vibrations of the glass with PET-MAD, 6 runs (112 atoms): 2,393 to 4,398 s each on 4 vCPUs (AMD EPYC).", "r²SCAN relaxation of the glass in our DFT code, 6 runs (112 atoms): 117 to 2,294 s each on 16 vCPUs (AMD EPYC, Intel Xeon).", "levels of the glass in our DFT code, once with HSE06 and twice with dielectric-dependent PBE0, 6 runs (112 atoms): 257 to 358 s each on 16 vCPUs (AMD EPYC).", "melt and quench of the insulator on the channel with PET-MAD, 10 runs (230 atoms): 650 to 1,259 s each on 16 vCPUs (AMD EPYC, Intel Xeon).", "r²SCAN relaxation of the stack in our DFT code, 10 runs (230 atoms): 175 to 527 s each on 16 vCPUs (AMD EPYC, Intel Xeon)."]}